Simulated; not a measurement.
{"formula": "MgNi2SbO6", "space_group": "R3", "property": "orbital make-up of the electronic states", "method": {"name": "r²SCAN+U (U = 2.4 eV on Ni), with Löwdin's projections of the states", "program": "our DFT code", "known_error": "In our tests on eleven compounds of Cr to Ni, VASP's U, which acts on other orbitals than our DFT code's, gave the d states 1 to 9 points more of the valence edge, in one made the lowest empty state another band's, and moved the d states' centre up by up to 0.4 eV and the anion's p down by up to 0.6 in the five where those were compared, while another choice of orbitals often changes a share by 10 to 60% of itself."}, "notes": ["Our DFT code projects the states on free atoms' orbitals, made orthogonal by Löwdin's method, and our own script averages over energy, so counts and shares are approximate.", "A shell's centre is the mean energy of the middle 80% of its filled states, over all its element's atoms, and its marks are the means around their 10% and 90% points. Its count includes its share of the bonds, so a formally empty shell has one too.", "What a shell has below the lowest energy that is counted, as in the 2s bands of N, O and F, is left out, so its count can be short.", "Energies are from the Fermi level, and states are counted down to −12 eV, or −17 for Sb 5s. A shell may have gaps between its marks, so its centre is a mean and needn't be a level. Weight in a distant band can pull a mark far out, and the centre too.", "The U lowers the filled states of the shell that it acts on and raises the empty ones, so these figures depend on its size.", "Densities of states are of both spins, and are converged to about 5%, except beside narrow peaks and in dips. Those at the Fermi level are averaged over about 0.1 eV, so beside a steep edge they take in its tail.", "The rest of the states lies in shells that aren't named, such as most elements' outer s, or in no orbital, as between the atoms. Most metals' empty p shells aren't projected on, so their neighbours' counts and shares take in part of that weight.", "These states are calculated without spin–orbit coupling, which would split Sb 5p.", "The remaining notes are on the crystal's structure and ground state.", "r²SCAN+U can choose the wrong magnetic order, or give one to a crystal that really has none."], "caution": "The crystal's structure or ground state is in some doubt; see the notes after the results.", "values": {"filled_shells": {"Ni 3d": {"electrons_per_atom": 8.1, "centre_eV": -3.29, "lower_mark_eV": -5.8, "upper_mark_eV": -1.4}, "Sb 5s": {"electrons_per_atom": 0.7, "centre_eV": -8.63, "lower_mark_eV": -9.0, "upper_mark_eV": -5.3}, "Sb 5p": {"electrons_per_atom": 1.0, "centre_eV": -5.45, "lower_mark_eV": -6.6, "upper_mark_eV": -2.8}, "O 2p": {"electrons_per_atom": 5.1, "centre_eV": -3.4, "lower_mark_eV": -6.3, "upper_mark_eV": -1.3}}, "states_at_the_fermi_level_per_eV_per_atom": 0.21, "mean_states_per_eV_per_atom_in_ranges_from_the_fermi_level": {"−1.5 to 0 eV": 0.43, "−0.3 to 0 eV": 0.29, "0 to 0.3 eV": 0.22, "0 to 1.5 eV": 0.067}, "shares_at_the_fermi_level_percent": {"O 2p": 68, "Ni 3d": 29, "the rest": 3}, "states_at_the_fermi_level_per_eV_per_atom_of_its_element": {"Ni 3d": 0.3, "Sb 5s": 0.001, "Sb 5p": 0.009, "O 2p": 0.24}}, "structure": {"cell": {"a": 5.081, "c": 13.834}, "sites": [["Mg", "3a", 0, 0, 0], ["Ni", "3a", 0, 0, 0.2021], ["Ni", "3a", 0, 0, 0.7067], ["Sb", "3a", 0, 0, 0.5074], ["O", "9b", 0.0045, 0.3096, 0.1082], ["O", "9b", 0.0423, 0.6805, 0.2708]], "relaxed_in": "r²SCAN+U (U = 2.4 eV on Ni)", "starting_structure": "a calculated one from the Alexandria database"}, "ground_state": {"method": "r²SCAN+U", "program": "our DFT code", "energy_above_hull_meV_per_atom": 31, "magnetic_order": "ferromagnetic", "kind_of_order_is_decided_in_this_method": false}, "notes_on_the_results": {"notes": ["Within 1.5 eV of the Fermi level the density of states, per eV and atom and averaged over about 0.1 eV, is highest (1.04) at the lower end of that range. Within 1.5 eV of the Fermi level it is lowest (0.000) at the upper end of that range.", "The remaining notes are on the crystal's structure and ground state.", "The magnetic order is undecided, since the lowest states are too close to rank with confidence.", "The Ni ions lie on a symmetry axis and, by a rough count from the net moment, may have their d level partly filled, and no run started from a Jahn–Teller distortion that alternates from ion to ion. So r²SCAN+U could have missed a gap that needs such a distortion, or an order of the orbitals or charges.", "The electrons with a U may settle in several states, and this is the lowest that a search found in this cell.", "The crystal comes out as a metal with its U, which suits insulators: a U favours moments, and an order of charges or orbitals that would open a gap can be missed."]}, "run_times": {"this_property": ["Our DFT code, r²SCAN+U single point with density of states (10 atoms, 9×9×9 k-mesh, 16×16×16 k-mesh for the density of states, spin-polarised): 2.1 min on 16 vCPUs (AMD EPYC)."]}}